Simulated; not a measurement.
{"formula": "Sc2Ge2O7", "space_group": "C2/m", "property": "dielectric response", "method": {"name": "r²SCAN perturbation theory, at 0 K", "program": "dft", "known_error": "In our tests against measurements, in r²SCAN, electronic permittivities under 5, in transition metals' compounds, were typically 10% off (4 crystals)."}, "notes": ["The indices and the reflectance, at normal incidence, hold well below the gap and above the vibrations, and the polarisability is by Clausius and Mossotti's relation. A single permittivity is a mean over directions, and the single index and the reflectance follow from the mean electronic permittivity. The principal indices are listed lowest first, and the birefringence is their spread.", "Tensors have x along a and y in the plane of a and b, and a Born tensor is that of the atom at its site's listed position, with a row for each direction of the field. An element's sites are numbered in the structure's order.", "The listed frequencies are harmonic, at Γ and transverse, with each degenerate set given once. Stability away from Γ wasn't calculated.", "The remaining notes are on the crystal's structure and ground state.", "The gap in r²SCAN is typically 20 to 30% too narrow, by our tests."], "values": {"static_permittivity": null, "electronic_permittivity": 3.58, "ionic_permittivity": null, "refractive_index": 1.89, "principal_refractive_indices": [1.867, 1.888, 1.919], "birefringence": 0.052, "reflectance_below_the_gap": 0.095, "electronic_polarisability_Å3_per_formula_unit": 15.1, "static_permittivity_tensor": null, "electronic_permittivity_tensor": [[3.68, 0, 0.03], [0, 3.56, 0], [0.03, 0, 3.49]], "born_charges_e": [{"site": "Sc", "mean": 3.75, "tensor": [[4.05, 0, 0.11], [0, 3.88, 0], [0.2, 0, 3.33]]}, {"site": "Ge", "mean": 3.75, "tensor": [[4.03, 0, -0.11], [0, 3.41, 0], [-0.19, 0, 3.82]]}, {"site": "O1", "mean": -2.04, "tensor": [[-3.41, 0, 0.63], [0, -1.23, 0], [0.65, 0, -1.48]]}, {"site": "O2", "mean": -2.24, "tensor": [[-1.8, 0, -0.51], [0, -2.18, 0], [-0.42, 0, -2.73]]}, {"site": "O3", "mean": -2.12, "tensor": [[-2.28, 0.29, 0.09], [0.37, -2.25, 0.81], [0.04, 0.74, -1.84]]}], "infrared_active_frequencies_cm-1": [32, 32, 180, 228, 261, 302, 326, 373, 380, 433, 550, 705, 731, 747, 1032], "permittivity_that_each_adds": null, "other_optical_frequencies_cm-1": [137, 202, 207, 235, 294, 321, 341, 353, 395, 420, 450, 501, 779, 783, 827], "highest_polar_longitudinal_frequency_cm-1": 1078}, "measured": ["Measured: refractive index 1.847."], "structure": {"cell": {"a": 6.567, "b": 8.7, "c": 4.921, "beta": 102.69}, "sites": [["Sc", "4g", 0, 0.3094, 0], ["Ge", "4i", 0.2368, 0, 0.4037], ["O", "2c", 0, 0, 0.5], ["O", "4i", 0.4128, 0, 0.7295], ["O", "8j", 0.2382, 0.1669, 0.2045]], "relaxed_in": "r²SCAN", "starting_structure": "a calculated one from the Open Quantum Materials Database"}, "ground_state": {"method": "r²SCAN", "program": "dft", "energy_above_hull_meV_per_atom": 10, "magnetic_order": "none"}, "notes_on_the_results": {"notes": ["The static permittivity is too unsure to count as a result. It rests on a polar vibration so soft, at 32 cm⁻¹, that a small error in the forces would change it by more than a fifth. As calculated, the static permittivity would be 29.9 along b, and from 11.8 to 45.6 in the plane of a and c, with a mean of 29.1. The lowest vibration that adds 0.1 or more is at 32 cm⁻¹ (kinetic energy 94% O). The polar vibrations' mean frequency, weighted by what each adds and taken over inverse squares, is only roughly 37 cm⁻¹.", "The lowest optical vibration's kinetic energy is 94% O, and the highest one's 95% O.", "The structure's symmetry forbids piezoelectricity.", "The remaining notes are on the crystal's structure and ground state.", "The crystal lies 10 meV per atom above another structure of this formula, one from the Materials Project in space group Fd-3m."]}, "run_times": {"this_property": ["r²SCAN DFPT Γ-point phonons, permittivity and Born charges with their ground state (11 atoms, 80 k-points, 128-point k-mesh for the field's response in a reduced basis): 3.3 min on 16 vCPUs (AMD EPYC)."]}}